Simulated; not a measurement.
{"formula": "Hf3Fe8Ga", "space_group": "R3m", "property": "Bader charges", "method": {"name": "r²SCAN, with Bader's analysis of the density", "program": "our DFT code", "known_error": "In our tests on over 100 crystals, our DFT code's and VASP's mean charges of an element differed by 0.01 e in the median, and by about 0.3 e at most, in perchlorates, where our DFT code's match a calculation with all the electrons."}, "notes": ["Sites are numbered by element in the order of the structure's list, and are given only where an element's atoms differ by 0.05 e or more.", "A Bader charge is not an oxidation state: in a salt it's usually smaller, and in an alloy it also counts how the atoms share the space.", "Our own script averages the atoms' charges, and gives any maximum of the density on a bond between two like atoms of a non-metal or metalloid to those atoms.", "Electrons between the atoms, as in an electride, count as an atom's unless the density has a maximum there.", "The values leave out spin–orbit coupling.", "The remaining notes are on the crystal's structure and ground state.", "r²SCAN puts the magnetic metals Cr, Fe and Co too low in energy beside many of their compounds, so one that has been made can seem unstable, most of all where that element is among its competing phases.", "r²SCAN can give a metal moments that are too large, or that the real one lacks, and can choose the wrong order."], "structure": {"cell": {"a": 4.919, "c": 24.044}, "sites": [["Hf", "3a", 0, 0, 0], ["Hf", "3a", 0, 0, 0.1274], ["Hf", "3a", 0, 0, 0.5064], ["Fe", "3a", 0, 0, 0.3146], ["Fe", "3a", 0, 0, 0.8149], ["Fe", "9b", 0.1664, 0.8336, 0.3979], ["Fe", "9b", 0.1676, 0.8324, 0.8987], ["Ga", "3a", 0, 0, 0.6299]], "relaxed_in": "r²SCAN", "starting_structure": "a calculated one from the Alexandria database"}, "values": {"mean_charges_e": {"Hf": 1.37, "Fe": -0.5, "Ga": -0.13}, "charges_of_unlike_sites_e": {"Hf1": 1.4, "Hf2": 1.35, "Hf3": 1.37, "Fe1": -0.37, "Fe2": -0.61, "Fe3": -0.53, "Fe4": -0.47}, "mean_basin_volumes_Å3": {"Hf": 14.0, "Fe": 13.8, "Ga": 15.8}}, "ground_state": {"method": "r²SCAN", "program": "our DFT code", "energy_above_hull_meV_per_atom": 37, "magnetic_order": "ferrimagnetic"}, "run_times": {"this_property": ["Our DFT code, r²SCAN single point with Bader charges (12 atoms, 512 k-points, spin-polarised): 84 s on 16 vCPUs (AMD EPYC)."]}}